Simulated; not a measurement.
{"formula": "Ca6In2O", "space_group": "Fm-3m", "property": "barrier to an atom's migration", "of": {"atom": "O", "mechanism": "vacancy", "path": "the easiest"}, "method": {"name": "r²SCAN in a supercell, on paths from nudged elastic bands in the learned potential PET-OMat", "program": "The DFT code, with UPET 0.3.1 and ASE 3.30 for the paths", "known_error": ""}, "notes": ["The barrier is the least energy, above the lowest form of one isolated vacancy, at which the hops that were found join into an endless path. The energy to make the vacancy, its binding to other defects, and zero-point motion are left out.", "The supercell has 72 atoms and repeats every 14.1 Å, with the crystal's lattice held. The vacancy is neutral, since the crystal is a metal.", "The potential's own figures and the size corrections come from structures that the learned potential PET-OMat relaxed and DFT didn't. The potential was trained on PBE.", "Each energy has its own size correction, for the strain between the defect and its periodic copies, which the potential finds in a cell of 288 atoms.", "The search follows a limited number of forms and hops, and can miss a lower path.", "Fixed settings of the search for hops, unless a run says otherwise: BFGS relaxes the defect's forms to 0.015 eV/Å or for 150 steps, whichever comes first. Each hop is first relaxed halfway along, in up to 5 of the roomiest ways past the atoms in between. Only hops that may bear on a barrier, and a few more, get a band, by one of those ways. Another way gets one only if its middle lies below that band's top, so a lower way can be missed. A band starts with 5 to 9 images between its ends, and has springs of 1 eV/Å² and the improved tangent. FIRE moves it to 0.3 eV/Å or for 25 steps, and then, with its top image climbing and looser limits for the others, to 0.04 eV/Å or for 80 steps. A band that passes a resting place is split there. A top image that hasn't settled is then moved on its own, by BFGS. A hop is given up if its ends relax to other places, if over 0.12 eV/Å is left on its top image, or if an atom jumps over 2.2 Å between images. In a larger cell BFGS relaxes each form and saddle to 0.01 eV/Å or for 110 steps, with a saddle kept from moving along its unstable mode, or along its band if none is found. It counts as lost there if its fastest atom's distance to one of its 4 nearest neighbours changes by over 0.3 Å. Any band still running 120 minutes into the search is stopped, and so is any relaxation at 180 minutes.", "Fixed settings of the denser bands in PET-OMat: up to 12 hops that still have no saddle, and may decide the easiest path or the barrier that was asked for, get such bands from two starts, and keep the lower. Those have 7 to 35 images between their ends, whatever number the run has set, and springs of 5 eV/Å². FIRE moves them whole for up to 250 steps, and only then do their top images climb, by BFGS. They are given up 220 minutes into the search, and in this potential the search's other two limits on time are 180 minutes longer than usual.", "Fixed settings of DFT's correction of a hop: it takes up to 10 quasi-Newton steps, which start from the potential's force constants and move no atom over 0.2 Å. They end once the next is predicted to change the energy by under 0.02 eV, or 0.06 after the last that is allowed, and that change is added. A saddle whose first forces reach 0.15 eV/Å (rms) is also tested by a step off it, if any step is left.", "The remaining notes are on the crystal's structure and ground state.", "r²SCAN can give a metal moments that are too large, or that the real one lacks, and can choose the wrong order."], "caution": "Some of these results are doubtful; see the notes after them.", "structure": {"cell": {"a": 9.946}, "sites": [["Ca", "24e", 0.2406, 0, 0], ["In", "8c", 0.25, 0.25, 0.25], ["O", "4a", 0, 0, 0]], "relaxed_in": "r²SCAN", "starting_structure": "a calculated one from the Alexandria database"}, "values": {"barrier_eV": 2.55, "path_crosses_the_crystal": "in all three directions", "hops_calculated_in_DFT": [{"between": "two O sites", "length_Å": 9.95, "direction": "along ⟨100⟩", "saddle_above_the_lowest_form_eV": 2.55}, {"between": "two O sites", "length_Å": 7.03, "direction": "along ⟨110⟩", "saddle_above_the_lowest_form_eV": 2.67}], "energy_above_the_lowest_form_eV": {"the form that turned up along a path": 0.0, "the plain vacancy": 0.04}, "neighbours_of_the_moving_atom": {"at_the_limiting_saddle": "3 Ca at 2.11 Å and 1 In at 2.46 Å", "nearest_other_atom_there": "Ca at 3.84 Å", "nearest_Ca_there_had_they_not_moved": "1.99 to 2.23 Å", "nearest_Ca_when_it_is_on_its_lattice_site": "6 at 2.39 Å"}, "size_correction_in_the_barrier_eV": -0.04, "by_the_learned_potential_alone": {"barrier_eV": 2.22, "energies_along_the_limiting_hop_without_size_correction_eV": [0.1, 0.08, 0.06, 0.44, 1.7, 2.17, 2.13, 2.04, 2.03, 2.06, 2.2, 2.26, 1.39, 0.22, 0.0, 0.01, 0.01, 0.01, 0.01, 0.0, 0.01, 0.01, 0.01, 0.39, 1.75, 2.25, 2.21, 2.08, 2.02, 2.09, 2.17, 2.06, 1.18, 0.22, 0.07, 0.08, 0.1], "limiting_hop_bows_by_Å": 1.6}}, "ground_state": {"method": "r²SCAN", "program": "dft", "energy_above_hull_meV_per_atom": 46, "magnetic_order": "ferromagnetic", "kind_of_order_is_decided_in_this_method": false}, "notes_on_the_results": {"notes": ["As the potential relaxes it, without DFT, the vacancy can rest in several forms. The lowest turned up only along one of the paths, and is split, with one O between two empty sites that lie 9.95 Å apart (that O has 6 Ca at 2.37 to 2.47 Å). Another, which is 0.15 eV higher, is on a single site.", "The path passes a resting place that DFT didn't calculate, and that the potential, on a structure that it alone relaxed, puts within 0.06 eV of the lowest form. If DFT had it lower than that form, the barrier would be higher by the difference. For the other form, DFT's energy is that of a structure which the potential relaxed and DFT didn't, since DFT's forces on it were already small.", "In the potential, and before any correction for the cell's size, the limiting hop has a resting place on the way, 2.26 eV below the saddle.", "The supercell's net moment is 13.3 μB with the vacancy at rest, and 12.8 at the saddle. Each was started from one pattern of spins, and other states of the spins or orbitals, which weren't searched, could shift the barrier.", "On the potential's vacancy and saddle, r²SCAN found forces of 0.12 eV/Å (rms). Relaxing them in r²SCAN moved atoms by up to 0.20 Å. That took 1 step for the vacancy and 3 steps for the saddle.", "To the potential this lattice is squeezed, with a mean pressure of 0.8 GPa, which can shift its own values. PET-OMat takes no spins as input, and learned mostly from parallel ones.", "In the supercell the potential has 2.26 eV for the saddle that limits its own easiest path, and on the same structures, with no atom moved, a second potential, MACE-MPA-0, has 2.38 eV."]}, "run_times": {"this_property": ["The learned potential PET-OMat, relaxations and nudged elastic bands for a vacancy's hops, then single points of the smaller cell in MACE-MPA-0 (71 atoms, at least 2 paths, minima and saddles relaxed again with 287 atoms): 1.7 h on 16 vCPUs (AMD EPYC).", "The learned potential PET-OMat, finite-difference Hessian to precondition DFT's steps, 4 runs (71 atoms): 32 to 35 s each on 4 vCPUs (Intel Xeon), summing to 2.3 min.", "r²SCAN single point, 9 runs (71 atoms, 3×3×3 k-mesh, spin-polarised): 6.2 to 24 min each on 16 vCPUs, summing to 1.8 h.", "Together these used 56 vCPU-hours."]}}